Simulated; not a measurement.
{"formula": "Bi4CoS7", "space_group": "C2/m", "property": "relaxed structure and formation energy", "method": {"name": "r²SCAN", "program": "dft", "known_error": "On compounds other than oxides and halides in our tests, it missed measured formation enthalpies by 0.06 eV per atom and volumes by 1.6% on average. Its competing phases and elements may have used any of our builds. Put on one zero, their energies agreed within 0.13 meV per atom in nine of ten, but about one magnetic run in fifty ended in another state."}, "notes": ["A learned potential took the relaxation's first steps, and DFT finished it. No distortion of lower symmetry was looked for, except any that an order of spins or orbitals brings, so the crystal may be unstable against one.", "The values with spin–orbit coupling rest on a further run, with no atom moved and the spins started along c. All the others leave it out. In our tests on four compounds of Pb, formation energies lay 0.12 eV per atom below measured enthalpies on average without the coupling, and 0.03 below with it.", "The hull is built from a list of measured and predicted phases of these elements, in the same method. Most of those were relaxed by a learned potential and then loosely by DFT, which in a few left the potential's cell as it was.", "In our tests the cohesive energies of 22 transition metals missed by 0.4 eV per atom on average, and a compound carries its elements' errors in proportion.", "Without spin–orbit coupling, which lowers free atoms of Tl, Pb, Bi and Po, the cohesive energy is too high.", "A label such as Bi1 counts that element's sites, in the structure's order.", "Our list of phases has no other structure of this formula, so none was compared.", "Its gap is called direct or indirect in the zone of the magnetic cell, which is twice as large as the crystal's primitive cell and folds its bands.", "Its two gaps alone don't show whether spin–orbit coupling has inverted the bands.", "r²SCAN's large moments can open a gap in a chalcogenide or pnictide of Fe, Co or Ni that is really a metal, as FeSe is, though a real gap may also be over twice as wide.", "r²SCAN can choose the wrong magnetic order, or give one to a crystal that really has none."], "structure": {"cell": {"a": 12.672, "b": 3.971, "c": 11.954, "beta": 104.19}, "sites": [["Bi", "4i", 0.1202, 0, 0.422], ["Bi", "4i", 0.3199, 0, 0.1579], ["Co", "2a", 0, 0, 0], ["S", "2d", 0, 0.5, 0.5], ["S", "4i", 0.0291, 0, 0.8125], ["S", "4i", 0.2517, 0, 0.6389], ["S", "4i", 0.3561, 0, 0.9522]], "relaxed_in": "r²SCAN", "before_relaxation": {"source": "a guess, made by putting other elements into another crystal's structure, and relaxing or resizing it with learned potentials", "space_group": "C2/m", "cell": {"a": 12.682, "b": 3.95, "c": 11.901, "beta": 104.44}, "sites": [["Bi", "4i", 0.1194, 0, 0.4193], ["Bi", "4i", 0.3165, 0, 0.1564], ["Co", "2a", 0, 0, 0], ["S", "2d", 0, 0.5, 0.5], ["S", "4i", 0.0302, 0, 0.8178], ["S", "4i", 0.251, 0, 0.6388], ["S", "4i", 0.3563, 0, 0.9512]]}}, "values": {"formation_energy_eV_per_atom": -0.394, "energy_above_hull_meV_per_atom": 47, "cohesive_energy_eV_per_atom": 3.27, "band_gap_eV": 0.94, "gap_is_direct": false, "least_direct_gap_eV": 0.99, "density_g_per_cm3": 6.37, "volume_Å3_per_atom": 24.3, "magnetic_order": "antiferromagnetic", "kind_of_order_is_decided_in_this_method": true, "net_moment_μB_per_formula_unit": 0.0, "formation_energy_with_spin_orbit_eV_per_atom": -0.288, "band_gap_with_spin_orbit_eV": 0.45, "dimensions_of_bonding": 3, "is_polar": false, "nearest_neighbours_Å": {"Co–S": 2.36, "Bi–S": 2.61}, "neighbours": {"Bi1": "6 S at 2.72 to 2.97 Å [BiS₆ octahedron]", "Bi2": "7 S (5 at 2.61 to 3.03 and 2 at 3.43 Å)", "Co": "6 S (2 at 2.36 and 4 at 2.66 Å, the nearest two 180° apart) [CoS₆ octahedron, uneven bonds, angles 84 to 96°]", "S1": "4 Bi at 2.80 Å", "S2": "1 Co at 2.36 Å and 3 Bi (2 at 2.72 and 1 at 2.97 Å)", "S3": "5 Bi (1 at 2.72, 2 at 2.77 and 2 at 3.43 Å)", "S4": "3 Bi (1 at 2.61 and 2 at 3.03 Å) and 2 Co at 2.66 Å"}, "shortest_distances_of_other_pairs_Å": {"Bi–Co": 3.85, "Bi–Bi": 3.9, "Co–Co": 3.97}, "lowest_mixture_of_other_formulas": [{"formula": "Bi2S3", "space_group": "Pnma", "share_of_atoms": 0.787, "formation_energy_eV_per_atom": -0.427, "structure_is_from": "the Materials Project"}, {"formula": "Co3S4", "space_group": "Fd-3m", "share_of_atoms": 0.194, "formation_energy_eV_per_atom": -0.541, "structure_is_from": "the Materials Project"}, {"formula": "Bi", "share_of_atoms": 0.018}], "energy_above_that_mixture_meV_per_atom": 47}, "notes_on_the_results": {"notes": ["Through its 6 S, Bi1 shares edges with 6 Bi, and corners with 8 Bi (Bi–S–Bi 113 to 180°) and 1 Co. Through its 7 S, Bi2 shares faces with 2 Bi, edges with 3 Bi and 3 Co, and corners with 6 Bi and 2 Co. Through its 6 S, Co shares edges with 6 Bi and 2 Co, and corners with 6 Bi.", "The formation energy is relative to rhombohedral Bi, ferromagnetic fcc Co (lower in r²SCAN than its usual form) and orthorhombic S₈.", "The relaxed crystal is itself among the listed phases, one built by analogy with a form of Bi₄MnS₇."]}, "run_times": {"relaxation_and_ground_state": ["The learned potential PET-OMat, first guess at the structure, which DFT may not use (12 atoms): 16 s on 4 vCPUs (AMD EPYC).", "r²SCAN single point, 2 runs (12 atoms): 11 s (80 k-points, light settings) and 18 s (36 k-points, spin-polarised) on 4 vCPUs (AMD EPYC).", "r²SCAN single point, 13 runs (spin-polarised): from 10 s (12 atoms, 80 k-points, light settings) to 29 s (24 atoms, 80 k-points) on 16 vCPUs (AMD EPYC), summing to 4.1 min.", "r²SCAN relaxation, 2 runs (spin-polarised): 21 s (24 atoms, 20 k-points, 6 steps) and 28 s (12 atoms, 80 k-points, 7 steps) on 16 vCPUs (AMD EPYC).", "r²SCAN relaxation (24 atoms, 20 k-points, spin-polarised, 8 steps): 6.0 min on 16 vCPUs (AMD EPYC).", "r²SCAN single point, 2 runs (24 atoms, 80 k-points, spin-polarised): 2.2 to 2.6 min each on 16 vCPUs (AMD EPYC).", "r²SCAN single point with band energies, 3 runs (24 atoms, spin-polarised): from 23 s (24 k-points, bands at 14 k-points) to 86 s (80 k-points, bands at 101 k-points) on 16 vCPUs (AMD EPYC), summing to 2.7 min.", "r²SCAN+SOC single point with band energies, 2 runs (24 atoms, 24 k-points): 90 s (with a search for the band edges over many further k-points) and 94 s (bands at 14 k-points) on 16 vCPUs (AMD EPYC).", "Together these used 5.8 vCPU-hours."]}}